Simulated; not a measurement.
{"formula": "NaSn(CO3)(PO4)", "space_group": "P2_1/m", "property": "Bader charges", "method": {"name": "r²SCAN, with Bader's analysis of the density", "program": "our DFT code", "known_error": "In our tests on over 100 crystals, our DFT code's and VASP's mean charges of an element differed by 0.01 e in the median, and by about 0.3 e at most, in perchlorates, where our DFT code's match a calculation with all the electrons."}, "notes": ["Sites are numbered by element in the order of the structure's list, and are given only where an element's atoms differ by 0.05 e or more.", "A Bader charge is not an oxidation state: in a salt it's usually smaller, and in an alloy it also counts how the atoms share the space.", "Our own script averages the atoms' charges, and gives any maximum of the density on a bond between two like atoms of a non-metal or metalloid to those atoms.", "The values leave out spin–orbit coupling.", "The remaining notes are on the crystal's structure and ground state.", "The gap in r²SCAN is typically 20 to 30% too narrow, by our tests."], "caution": "The crystal's structure or ground state is in some doubt; see the notes after the results.", "structure": {"cell": {"a": 5.009, "b": 6.489, "c": 9.135, "beta": 88.77}, "sites": [["Na", "2e", 0.0737, 0.25, 0.1126], ["Sn", "2e", 0.7608, 0.25, 0.6628], ["C", "2e", 0.6077, 0.25, 0.927], ["P", "2e", 0.2848, 0.25, 0.4266], ["O", "2e", 0.1277, 0.25, 0.5713], ["O", "2e", 0.4478, 0.25, 0.8153], ["O", "2e", 0.5825, 0.25, 0.4656], ["O", "2e", 0.5365, 0.25, 0.0569], ["O", "2e", 0.8658, 0.25, 0.885], ["O", "4f", 0.2177, 0.0648, 0.3295]], "relaxed_in": "r²SCAN", "starting_structure": "a calculated one from the Materials Project"}, "values": {"mean_charges_e": {"Na": 0.91, "Sn": 2.7, "C": 2.31, "P": 3.91, "O": -1.4}, "charges_of_unlike_sites_e": {"O1": -1.51, "O2": -1.22, "O3": -1.5, "O4": -1.31, "O5": -1.26, "O6": -1.52}, "mean_basin_volumes_Å3": {"Na": 10.0, "Sn": 10.0, "C": 3.4, "P": 2.7, "O": 16.8}}, "ground_state": {"method": "r²SCAN", "program": "our DFT code", "energy_above_hull_meV_per_atom": 33, "magnetic_order": "none"}, "notes_on_the_results": {"notes": ["The basins leave out 3% of the cell, where the density is under 0.001 electrons per bohr³.", "The remaining notes are on the crystal's structure and ground state.", "The crystal's relaxation moved far from the starting structure."]}, "run_times": {"this_property": ["Our DFT code, r²SCAN single point with Bader charges (22 atoms, 120 k-points): 19 s on 16 vCPUs (Intel Xeon)."]}}